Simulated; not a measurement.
{"formula": "NbVP", "space_group": "P-62m", "property": "Bader charges", "method": {"name": "r²SCAN, with Bader's analysis of the density", "program": "our DFT code", "known_error": "In our tests on over 100 crystals, our DFT code's and VASP's mean charges of an element differed by 0.01 e in the median, and by about 0.3 e at most, in perchlorates, where our DFT code's match a calculation with all the electrons."}, "notes": ["Sites are numbered by element in the order of the structure's list, and are given only where an element's atoms differ by 0.05 e or more.", "A Bader charge is not an oxidation state: in a salt it's usually smaller, and in an alloy it also counts how the atoms share the space.", "Our own script averages the atoms' charges, and gives any maximum of the density on a bond between two like atoms of a non-metal or metalloid to those atoms.", "Electrons between the atoms, as in an electride, count as an atom's unless the density has a maximum there."], "caution": "The crystal's structure or ground state is in some doubt; see the notes after the results.", "structure": {"cell": {"a": 6.567, "c": 3.346}, "sites": [["Nb", "3f", 0.4061, 0, 0], ["V", "3g", 0.7476, 0, 0.5], ["P", "1a", 0, 0, 0], ["P", "2d", "1/3", "2/3", 0.5]], "relaxed_in": "r²SCAN", "starting_structure": "a calculated one from the Open Quantum Materials Database"}, "values": {"mean_charges_e": {"Nb": 0.95, "V": 0.78, "P": -1.73}, "charges_of_unlike_sites_e": {"P1": -1.81, "P2": -1.69}, "mean_basin_volumes_Å3": {"Nb": 14.1, "V": 10.4, "P": 17.2}}, "ground_state": {"method": "r²SCAN", "program": "our DFT code", "energy_above_hull_meV_per_atom": 32, "magnetic_order": "none"}, "notes_on_the_results": {"notes": ["The remaining notes are on the crystal's structure and ground state.", "The crystal lies 32 meV per atom above another structure of this formula, one from the Materials Project in space group Pnma."]}, "run_times": {"this_property": ["Our DFT code, r²SCAN single point with Bader charges (9 atoms, 960 k-points): 60 s on 4 vCPUs (Intel Xeon)."]}}